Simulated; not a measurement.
{"fragment": "C", "formula": "C", "face": "Al₃Ta(110)", "about": "Part of a network of reactions for the thermal atomic layer deposition of Al3Ta on itself. The slab was cut from the crystal at rev-vdW-DF2's lattice (a = 3.846, c = 8.550 Å), and is 8.1 Å thick, with its lowest 57% of atoms held and Al outermost. In rev-vdW-DF2 it had the lowest surface energy of 23 endings of 9 low-index faces that aren't polar, each in its smallest cell, at chemical potentials midway between those of the film's equilibria with its two neighbouring solids. In rev-vdW-DF2's tests of this slab with Cl, CO and an adatom, a finer k-mesh than the energies' moved an energy of adsorption by up to 0.01 eV (0.7%), a wider cell (where the site was the same) by 0.01 eV (0.6%), and more held layers by 0.04 eV (2.3%), where the percentages are of those energies' mean size.", "method": "Plane-wave PAW DFT. rev-vdW-DF2 made the structures and vibrations, from starts that learned potentials proposed, and r²SCAN+rVV10, optB88-vdW and RPBE are single points on those structures. optB88-vdW is close kin to rev-vdW-DF2, so their agreement shows little, and RPBE has no dispersion, so it binds large fragments too weakly. A star marks what is adsorbed. Each fragment is alone in its cell on a clean face, where a film that grows is crowded and rough. Energies are electronic, with no zero-point energy unless they say so. The slab is Al66Ta18, with its lowest 48 atoms held, in a cell of 1.40 nm² by 22.5 Å, with a dipole correction. Its k-mesh is 2×2 shifted for structures and 3×3 for energies, which are extrapolated from a Gaussian smearing of 0.2 eV. Each energy had a search for lower electronic states. rev-vdW-DF2's also tested for a magnet, and the other methods have spin only where it found one. Free molecules and solids were relaxed in rev-vdW-DF2 too, in cells and meshes of their own, and each method has one cutoff for them and the slab. Atoms count as bonded within 1.22 times the sum of their covalent radii plus 0.1 Å, and hollows of different stacking aren't told apart. Wavenumbers are with the slab held still, so by the reduced mass the stretch of a bond to one of its atoms is too low, by up to about half where that atom is much the lighter.", "search": "The learned potential PET-MAD relaxed 32 starts, which were made by docking it at random sites. Another learned potential relaxed 48 more starts. DFT relaxed 2 of the proposed structures.", "known_errors": ["Against 9 binding energies of H, O and small molecules on Ru, Rh and Ir, derived from measurements, the mean absolute error was 0.33 eV (29% of the mean size) in rev-vdW-DF2, 0.49 (43%) in r²SCAN+rVV10, 0.33 (29%) in optB88-vdW and 0.29 (25%) in RPBE. In rev-vdW-DF2, all of them were too strong. RPBE's error is mostly that of NH₃ and two alkanes, which it binds too weakly or not at all. In rev-vdW-DF2, 7 differences between them of over 0.2 eV (0.61 on average) were 25% off, and 100% had the right sign. So rev-vdW-DF2 missed our pass mark (0.2 eV and 25%, with differences under 50% off and 85% right in sign). Trends between faces are barely tested. No measured case had a halogen, a precursor or a large ligand, or was on Mo or a compound.", "A random 75 early fragments were searched again, about three times as hard and from another seed. In rev-vdW-DF2 that found a state over 0.1 eV lower (3% of a mean formation energy) in 6 of them, by at most 0.8 eV. The larger ones among them had had about 50 to 65 starts on PET-MAD, where later ones have 112."], "formation_energy_eV": {"reaction": "CH4(g) → C* + 2 H2(g)", "rev-vdW-DF2": 2.57, "r²SCAN+rVV10": 2.85, "optB88-vdW": 2.51, "RPBE": 2.94, "range": "0.43 eV, 16% of their mean size (0.34 eV without RPBE)", "signs": "agree"}, "in_rev-vdW-DF2": {"bonded": "C to 3 Al and 1 Ta", "bonds_to_the_slab_Å": {"C1–Al(s)": [1.98, 2.05, 2.05], "C1–Ta(s)": [2.03]}, "bader_charge_e": -2.43, "work_function_eV": {"clean": 4.01, "with_it": 4.08}, "d_band_centre_of_the_bonded_atoms_when_clean_eV": 0.47, "largest_move_of_a_slab_atom_Å": 0.23, "wavenumbers_cm-1": "458 522 558", "poses_and_their_eV_above_it_on_the_structures_mesh": [["C to 3 Al and 1 Ta", 0.0], ["C to 2 Al and 1 Ta", 0.23]], "structure_Å": "C1 0.00 0.00 0.18; Ta(s) 1.45 0.00 -1.25; Al(s) -1.43 0.01 -1.19; Al(s) 0.08 2.05 0.18; Al(s) 0.08 -2.05 0.17"}, "run_times": ["a search for a fragment's poses with the learned potential PET-MAD (85 atoms): 45 s on 16 vCPUs (AMD EPYC).", "relaxations with a learned potential, and not DFT (85 atoms): 4 s on one shared H100.", "rev-vdW-DF2 relaxation of a slab, 3 runs (84 to 85 atoms): 31 to 151 s each on 16 vCPUs (AMD EPYC, Intel Xeon).", "rev-vdW-DF2 single point on a slab, with a search for lower electronic states, 3 runs (84 to 85 atoms): 15 to 180 s each on 16 vCPUs (AMD EPYC).", "r²SCAN+rVV10 single point on a slab, with a search for lower electronic states, 2 runs (84 to 85 atoms): 89 to 103 s each on 16 vCPUs (AMD EPYC).", "optB88-vdW single point on a slab, with a search for lower electronic states, 2 runs (84 to 85 atoms): 43 to 88 s each on 16 vCPUs (AMD EPYC, Intel Xeon).", "RPBE single point on a slab, with a search for lower electronic states, 2 runs (84 to 85 atoms): 25 to 106 s each on 16 vCPUs (AMD EPYC, Intel Xeon).", "rev-vdW-DF2 force constants of an adsorbate by finite differences in the DFT code (85 atoms): 97 s on 16 vCPUs (AMD EPYC)."]}